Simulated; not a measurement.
{"formula": "C6H15N3O10P2", "space_group": "P2_1", "property": "band gap", "method": {"name": "HSE06, without phonons or spin–orbit coupling, but for the values that name the coupling", "program": "dft", "known_error": "In our tests on crystals of molecules or rare-gas atoms, HSE06's gap was 2 to 4.6 eV narrower than our G₀W₀'s and 3.8 narrower than one measured band gap, though 0.3 above one edge of absorption."}, "notes": ["HSE06's band edges were sought on its k-mesh, at points where the ground state's bands lie at or near their edges, and where its own levels pointed to a narrower gap. So a place that symmetry doesn't fix is usually taken from those bands, and is only rough.", "Coordinates of k are in the reciprocal axes of the conventional cell."], "values": {"band_gap_eV": 5.98, "gap_type": "direct", "valence_top_at": "near k = (0.18, 0, −0.03)", "conduction_bottom_at": "near k = (0.18, 0, −0.03)", "least_direct_gap_eV": 5.98, "band_gap_with_spin_orbit_eV": 5.98}, "structure": {"cell": {"a": 8.729, "b": 8.878, "c": 8.844, "beta": 110.5}, "sites": [["C", "2a", 0.014, 0, 0.3774], ["C", "2a", 0.0772, 0.7283, 0.7027], ["C", "2a", 0.1452, 0.0951, 0.4254], ["C", "2a", 0.3216, 0.0669, 0.5149], ["C", "2a", 0.3937, 0.5515, 0.4961], ["C", "2a", 0.4239, 0.0659, 0.4048], ["H", "2a", 0.0063, 0.8799, 0.3894], ["H", "2a", 0.014, 0.4101, 0.9789], ["H", "2a", 0.1363, 0.6476, 0.3462], ["H", "2a", 0.1581, 0.8206, 0.7575], ["H", "2a", 0.1571, 0.3325, 0.3952], ["H", "2a", 0.2385, 0.5422, 0.7594], ["H", "2a", 0.2591, 0.9435, 0.2129], ["H", "2a", 0.2798, 0.5895, 0.088], ["H", "2a", 0.2814, 0.0539, 0.9283], ["H", "2a", 0.3354, 0.9583, 0.5763], ["H", "2a", 0.3348, 0.2677, 0.0762], ["H", "2a", 0.3705, 0.153, 0.6073], ["H", "2a", 0.383, 0.8359, 0.3576], ["H", "2a", 0.4042, 0.1687, 0.3333], ["H", "2a", 0.4555, 0.9271, 0.2281], ["P", "2a", 0.0062, 0.1644, 0.9075], ["P", "2a", 0.473, 0.4657, 0.048], ["O", "2a", 0.0145, 0.6452, 0.2751], ["O", "2a", 0.0643, 0.8218, 0.0715], ["O", "2a", 0.099, 0.5484, 0.0478], ["O", "2a", 0.1874, 0.1521, 1.0054], ["O", "2a", 0.3187, 0.6723, 0.4385], ["O", "2a", 0.3334, 0.4231, 0.4802], ["O", "2a", 0.3383, 0.9812, 0.8758], ["O", "2a", 0.4011, 0.6042, 0.1097], ["O", "2a", 0.409, 0.4544, 0.8674], ["O", "2a", 0.4407, 0.321, 0.1329], ["N", "2a", 0.0839, 0.2366, 0.3728], ["N", "2a", 0.1217, 0.5855, 0.7003], ["N", "2a", 0.3764, 0.9349, 0.2933]], "relaxed_in": "r²SCAN+rVV10", "starting_structure": "a measured one from the Crystallography Open Database"}, "ground_state": {"method": "r²SCAN+rVV10", "program": "dft", "energy_above_hull_meV_per_atom": 99, "band_gap_eV": 5.0, "magnetic_order": "none"}, "notes_on_the_results": {"notes": ["The valence bands are as high at Γ, to within 0.01 eV.", "Spin–orbit coupling doesn't change the gap in r²SCAN on this structure, and so is taken not to change HSE06's."]}, "run_times": {"this_property": ["HSE06 single point with band energies (72 atoms, 12 k-points, bands at 8 k-points): 46 s on 16 vCPUs (AMD EPYC).", "r²SCAN single point, 2 runs (72 atoms): 15 s (16 k-points) and 36 s (72 k-points) on 16 vCPUs (AMD EPYC).", "r²SCAN single point with band energies, 3 runs (72 atoms, 16 k-points): from 12 s (bands at 10 k-points) to 68 s (bands at 69 k-points) on 16 vCPUs, summing to 1.9 min.", "r²SCAN+SOC single point with band energies (72 atoms, 16 k-points, with a search for the band edges over many further k-points): 4.8 min on 16 vCPUs (AMD EPYC).", "Together these used 2.2 vCPU-hours.", "Of these, the runs added for a study of the band edges with spin–orbit coupling (methods run: r²SCAN, r²SCAN+SOC) used 2.0 vCPU-hours.", "A calculation may also rest on runs that weren't added for it."]}}